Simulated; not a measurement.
{"formula": "RbKV2Cl8", "space_group": "R-3", "property": "relaxed structure and formation energy", "method": {"name": "r²SCAN+U+rVV10 (U = 1 eV on V)", "program": "dft", "known_error": "On oxides and halides with a U in our tests, it missed measured formation enthalpies by 0.03 eV per atom and volumes by 2% on average. Its competing phases and elements may have used any of our builds. Put on one zero, their energies agreed within 0.13 meV per atom in nine of ten, but about one magnetic run in fifty ended in another state."}, "notes": ["A learned potential took the relaxation's first steps, and DFT finished it. No distortion of lower symmetry was looked for, except any that an order of spins or orbitals brings, so the crystal may be unstable against one.", "The hull is built from a list of measured and predicted phases of these elements, in the same method. Most of those were relaxed by a learned potential and then loosely by DFT, which in a few left the potential's cell as it was.", "The energies of the metals with a U, and of O₂, F₂ and Cl₂, each have a shift that is fitted to measured formation enthalpies.", "A label such as Cl1 counts that element's sites, in the structure's order.", "The formation energy is relative to bcc Rb, bcc K, V's fitted energy and Cl₂'s fitted energy.", "Our list of phases has no other structure of this formula, so none was compared.", "In our tests on five chlorides and bromides, the gap in r²SCAN with a U was up to 1.5 eV too narrow.", "r²SCAN+U+rVV10 can choose the wrong magnetic order, or give one to a crystal that really has none."], "caution": "Some of these results are doubtful; see the notes after them.", "values": {"formation_energy_eV_per_atom": -1.697, "energy_above_hull_meV_per_atom": 90, "band_gap_eV": 2.29, "gap_is_direct": true, "least_direct_gap_eV": 2.29, "density_g_per_cm3": 2.39, "volume_Å3_per_atom": 29.49, "magnetic_order": "ferromagnetic", "kind_of_order_is_decided_in_this_method": false, "net_moment_μB_per_formula_unit": 4.0, "dimensions_of_bonding": 3, "is_polar": false, "nearest_neighbours_Å": {"V–Cl": 2.23, "K–Cl": 3.14, "Rb–Cl": 3.46}, "neighbours": {"Rb": "12 Cl (6 at 3.46 and 6 at 3.88 Å) [RbCl₁₂ cuboctahedron]", "K": "6 Cl at 3.14 Å [KCl₆ octahedron]", "V": "4 Cl (1 at 2.23 and 3 at 2.24 Å) [VCl₄ tetrahedron]", "Cl1": "1 V at 2.23 Å and 3 Rb at 3.88 Å", "Cl2": "1 V at 2.24 Å, 1 K at 3.14 Å and 1 Rb at 3.46 Å"}, "lowest_mixture_of_other_formulas": [{"formula": "Rb3V2Cl9", "space_group": "P6_3/mmc", "share_of_atoms": 0.389, "formation_energy_eV_per_atom": -1.888, "structure_is_by_analogy": true}, {"formula": "VCl3", "space_group": "P-1", "share_of_atoms": 0.333, "formation_energy_eV_per_atom": -1.498, "structure_is_from": "the Materials Project"}, {"formula": "K3VCl6", "space_group": "P2_1/c", "share_of_atoms": 0.278, "formation_energy_eV_per_atom": -1.991, "structure_is_by_analogy": true}], "energy_above_that_mixture_meV_per_atom": 90}, "structure": {"cell": {"a": 6.723, "c": 27.125}, "sites": [["Rb", "3a", 0, 0, 0], ["K", "3b", 0, 0, 0.5], ["V", "6c", 0, 0, 0.2566], ["Cl", "6c", 0, 0, 0.3387], ["Cl", "18f", -0.0075, 0.3851, 0.4362]], "relaxed_in": "r²SCAN+U+rVV10 (U = 1 eV on V)", "before_relaxation": {"source": "a calculated one from the Alexandria database", "space_group": "R-3", "cell": {"a": 6.914, "c": 28.843}, "sites": [["Rb", "3a", 0, 0, 0], ["K", "3b", 0, 0, 0.5], ["V", "6c", 0, 0, 0.2563], ["Cl", "6c", 0, 0, 0.3334], ["Cl", "18f", 0.004, 0.387, 0.4347]]}}, "notes_on_the_results": {"notes": ["The lowest orders that were compared lie within 1 meV per magnetic atom of each other, so in this method the crystal would order only below about 10 K, if at all, unless other pairs of spins couple more strongly.", "The magnetic order is undecided, since the lowest states are too close to rank with confidence.", "The gap depends on the order: in r²SCAN+U+rVV10 and on the same k-points, another state, with opposed spins and no net moment, has a gap that is 0.12 eV wider.", "Occupations of the d shells' natural orbitals, out of 1 for each spin, with U = 1 eV on V: V, majority 0.99 × 2, 0.24, 0.23 × 2 and minority 0.18 × 3, 0.09 × 2.", "The electrons with a U may settle in several states, and this is the lowest that a search found in this cell.", "The band gap is direct, at a point near k = (0.46, −0.42, 1.27). Both edges of the gap belong to the majority spin. Here k is in the reciprocal axes of the conventional cell."]}, "run_times": {"relaxation_and_ground_state": ["The learned potential PET-OMat, first guess at the structure, which DFT may not use (12 atoms): 6 s on 4 vCPUs (Intel Xeon).", "r²SCAN+U+rVV10 single point, 7 runs (12 atoms): from 9 s (25 k-points, light settings) to 24 s (32 k-points, spin-polarised) on 4 vCPUs (Intel Xeon), summing to 2.0 min.", "r²SCAN+U+rVV10 single point, 8 runs (spin-polarised): from 8 s to 35 s (both of those: 24 atoms, 16 k-points, light settings) on 16 vCPUs (Intel Xeon), summing to 2.4 min.", "r²SCAN+U+rVV10 search for the lowest filling of the orbitals, 2 runs (12 atoms, 16 k-points, spin-polarised, light settings): 34 to 83 s each on 4 vCPUs (Intel Xeon).", "r²SCAN+U+rVV10 relaxation (12 atoms, 32 k-points, spin-polarised, 6 steps): 17 s on 16 vCPUs (Intel Xeon).", "r²SCAN+U+rVV10 single point with band energies, 3 runs (12 atoms, 196 k-points, spin-polarised): from 21 s (bands at 38 k-points) to 28 s (bands at 53 k-points) on 16 vCPUs (Intel Xeon), summing to 71 s.", "Together these used 78 vCPU-minutes."]}}